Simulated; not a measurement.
{"formula": "Sr2ZnSbO6", "space_group": "I4/m", "property": "magnetic moments under pressure", "method": {"name": "r²SCAN, from cells of slightly less and more volume with the shape and atoms relaxed, at 0 K", "program": "dft", "known_error": "In our tests of r²SCAN on three strongly magnetic metals, the net moment's fall with pressure was within 12% of the measured one in two of them, but three times too small in YFe₂, and in 29 crystals whose d ln m/d ln V was 1 or more, another meta-GGA found no magnetic order in half, and typically differed by a factor of two in the rest."}, "notes": ["The values leave out spin–orbit coupling.", "The remaining notes are on the crystal's structure and ground state.", "r²SCAN can give a metal moments that are too large, or that the real one lacks, and can choose the wrong order."], "caution": "Some of these results are doubtful; see the notes after them.", "structure": {"cell": {"a": 5.611, "c": 8.061}, "sites": [["Sr", "4d", 0, 0.5, 0.25], ["Zn", "2a", 0, 0, 0], ["Sb", "2b", 0, 0, 0.5], ["O", "4e", 0, 0, 0.2552], ["O", "8h", 0.2164, 0.2925, 0]], "relaxed_in": "r²SCAN", "starting_structure": "a calculated one from the Open Quantum Materials Database"}, "values": {"log_moment_slope_with_log_volume": 0.2, "hydrostatic_bulk_modulus_GPa": 124}, "ground_state": {"method": "r²SCAN", "program": "dft", "energy_above_hull_meV_per_atom": 67, "magnetic_order": "ferromagnetic"}, "notes_on_the_results": {"notes": ["With 2% less and more volume (steps of 0.02 in ln V), and the shape and atoms relaxed, in the same magnetic order, the pressure changes by +2.60 and −2.38 GPa, which is a bulk modulus of 124 GPa. Each 1% of volume changes a by 0.38% and c by 0.23%.", "The integral of the spin density's size, which is 0.12 μB per atom, changes by −0.46% when squeezed and by +0.36% when stretched, so d ln m/d ln V is 0.20. The net moment changes by −0.001 and 0.000 μB per formula unit.", "Its elastic constants didn't settle whether the structure is mechanically stable, and these results are for it with its symmetry kept.", "The remaining notes are on the crystal's structure and ground state.", "The crystal's carriers and moments are those of holes in its anions' p bands. A functional without exact exchange spreads such holes too far, and so can a hybrid on the same symmetric structure. A real crystal would probably trap them, on single anions or in bonds between two, and not be a magnetic metal."]}, "run_times": {"this_property": ["r²SCAN relaxation in a fixed cell, 7 runs (10 atoms, 9×9×9 k-mesh, spin-polarised): from 8 s (2 steps) to 28 s (3 steps) on 16 vCPUs, summing to 2.5 min."]}}